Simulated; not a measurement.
{"formula": "KMo2SbO8", "space_group": "P-1", "property": "Bader charges", "method": {"name": "r²SCAN, with Bader's analysis of the density", "program": "our DFT code", "known_error": "In our tests on over 100 crystals, our DFT code's and VASP's mean charges of an element differed by 0.01 e in the median, and by about 0.3 e at most, in perchlorates, where our DFT code's match a calculation with all the electrons."}, "notes": ["Sites are numbered by element in the order of the structure's list, and are given only where an element's atoms differ by 0.05 e or more.", "A Bader charge is not an oxidation state: in a salt it's usually smaller, and in an alloy it also counts how the atoms share the space.", "Our own script averages the atoms' charges, and gives any maximum of the density on a bond between two like atoms of a non-metal or metalloid to those atoms.", "The values leave out spin–orbit coupling.", "The remaining notes are on the crystal's structure and ground state.", "The gap in r²SCAN is typically 20 to 30% too narrow, by our tests."], "structure": {"cell": {"a": 4.989, "b": 7.675, "c": 10.357, "alpha": 91.66, "beta": 100.3, "gamma": 106.81}, "sites": [["K", "2i", 0.0694, 0.4634, 0.1927], ["Mo", "2i", 0.1467, 0.2558, 0.5729], ["Mo", "2i", 0.2894, 0.1366, 0.9642], ["Sb", "2i", 0.4372, 0.0218, 0.3015], ["O", "2i", 0.0066, 0.3043, 0.4187], ["O", "2i", 0.1223, 0.0197, 0.1135], ["O", "2i", 0.1335, 0.7957, 0.3255], ["O", "2i", 0.2316, 0.3447, 0.9754], ["O", "2i", 0.3055, 0.0748, 0.5411], ["O", "2i", 0.3703, 0.8348, 0.9368], ["O", "2i", 0.3864, 0.1313, 0.7971], ["O", "2i", 0.3985, 0.4517, 0.6475]], "relaxed_in": "r²SCAN", "starting_structure": "a calculated one from the Materials Project"}, "values": {"mean_charges_e": {"K": 0.9, "Mo": 2.76, "Sb": 2.08, "O": -1.06}, "charges_of_unlike_sites_e": {"Mo1": 2.72, "Mo2": 2.79, "O1": -0.95, "O2": -1.19, "O3": -1.17, "O4": -0.91, "O5": -1.16, "O6": -1.03, "O7": -1.17, "O8": -0.92}, "mean_basin_volumes_Å3": {"K": 20.2, "Mo": 9.8, "Sb": 19.5, "O": 15.8}}, "ground_state": {"method": "r²SCAN", "program": "our DFT code", "energy_above_hull_meV_per_atom": 0, "magnetic_order": "none"}, "run_times": {"this_property": ["Our DFT code, r²SCAN single point with Bader charges (24 atoms, 112 k-points): 21 s on 16 vCPUs (AMD EPYC)."]}}